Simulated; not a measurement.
{"formula": "Ca2AlVO5", "space_group": "Cm", "property": "relaxed structure and formation energy", "method": {"name": "r²SCAN+U (U = 1 eV on V)", "program": "dft", "known_error": "On oxides and halides with a U in our tests, it missed measured formation enthalpies by 0.03 eV per atom and volumes by 1% on average. Its competing phases and elements may have used any of our builds. Put on one zero, their energies agreed within 0.13 meV per atom in nine of ten, but about one magnetic run in fifty ended in another state."}, "notes": ["A learned potential took the relaxation's first steps, and DFT finished it. No distortion of lower symmetry was looked for, except any that an order of spins or orbitals brings, so the crystal may be unstable against one.", "The hull is built from a list of measured and predicted phases of these elements, in the same method. Most of those were relaxed by a learned potential and then loosely by DFT, which in a few left the potential's cell as it was.", "The energies of the metals with a U, and of O₂, F₂ and Cl₂, each have a shift that is fitted to measured formation enthalpies.", "A label such as Ca1 counts that element's sites, in the structure's order.", "The formation energy is relative to fcc Ca, fcc Al, V's fitted energy and O₂'s fitted energy.", "Its gap is called direct or indirect in the zone of the magnetic cell, which is twice as large as the crystal's primitive cell and folds its bands.", "In our tests on oxides, the gap in r²SCAN with a U missed measured ones by 0.5 eV on average, and was about as often too wide as too narrow.", "r²SCAN+U can choose the wrong magnetic order, or give one to a crystal that really has none.", "With a U, an order of the d orbitals can distort a crystal far more than it really does."], "caution": "Some of these results are doubtful; see the notes after them.", "values": {"formation_energy_eV_per_atom": -3.159, "energy_above_hull_meV_per_atom": 0, "band_gap_eV": 1.24, "gap_is_direct": false, "least_direct_gap_eV": 1.34, "density_g_per_cm3": 3.67, "volume_Å3_per_atom": 11.97, "magnetic_order": "antiferromagnetic", "kind_of_order_is_decided_in_this_method": true, "net_moment_μB_per_formula_unit": 0.0, "dimensions_of_bonding": 3, "is_polar": true, "nearest_neighbours_Å": {"Al–O": 1.74, "V–O": 1.94, "Ca–O": 2.29}, "neighbours": {"Ca1": "8 O at 2.29 to 2.87 Å [2 more O at 3.44 to 3.53 Å]", "Ca2": "8 O (7 at 2.30 to 2.58 and 1 at 2.91 Å) [2 more O at 3.44 to 3.54 Å]", "Al1 and Al2": "4 O at 1.74 to 1.81 Å [AlO₄ tetrahedron, angles 107 to 118°]", "V": "6 O (2 at 1.94, 2 at 1.96 and 2 at 2.13 Å) [VO₆ octahedron, uneven bonds, angles 86 to 95°]", "O1 and O2": "2 Al at 1.79 to 1.81 Å (133 to 134° apart) and 2 Ca at 2.36 to 2.37 Å", "O3": "1 Al at 1.74 Å, 1 V at 2.13 Å and 3 Ca (1 at 2.29, 1 at 2.55 and 1 at 2.91 Å)", "O4 and O5": "2 V at 1.94 to 1.96 Å (167° apart) and 4 Ca at 2.46 to 2.58 Å", "O6": "1 Al at 1.74 Å, 1 V at 2.13 Å and 3 Ca (1 at 2.30, 1 at 2.59 and 1 at 2.87 Å)"}, "shortest_distances_of_other_pairs_Å": {"Ca–V": 3.05, "Ca–Ca": 3.17, "Ca–Al": 3.25, "Al–Al": 3.3, "Al–V": 3.62, "V–V": 3.86}, "lowest_mixture_of_other_formulas": [{"formula": "Ca2Al2O5", "space_group": "Ima2", "share_of_atoms": 0.5, "formation_energy_eV_per_atom": -3.39, "structure_is_from": "the Materials Project"}, {"formula": "CaV2O4", "space_group": "P2_1/c", "share_of_atoms": 0.389, "formation_energy_eV_per_atom": -2.81, "structure_is_from": "the Materials Project"}, {"formula": "CaO", "space_group": "Fm-3m", "share_of_atoms": 0.111, "formation_energy_eV_per_atom": -3.293, "structure_is_from": "the Materials Project"}], "energy_above_that_mixture_meV_per_atom": -5}, "structure": {"cell": {"a": 7.719, "b": 14.328, "c": 5.347, "beta": 133.24}, "sites": [["Ca", "4b", 0, 0.1401, 0], ["Ca", "4b", 0.0642, 0.3597, 0.0596], ["Al", "2a", 0.1082, 0, 0.5714], ["Al", "2a", 0.4564, 0, 0.418], ["V", "4b", 0.0321, 0.25, 0.5405], ["O", "2a", 0.1805, 0, 0.3136], ["O", "2a", 0.3828, 0, 0.0157], ["O", "4b", 0.1033, 0.3961, 0.6323], ["O", "4b", 0.2798, 0.2351, 0.536], ["O", "4b", 0.2844, 0.2343, 0.0403], ["O", "4b", 0.4603, 0.3959, 0.4878]], "relaxed_in": "r²SCAN+U (U = 1 eV on V)", "before_relaxation": {"source": "a calculated one from the Materials Project", "space_group": "Ima2", "cell": {"a": 14.44, "b": 5.697, "c": 5.429}, "sites": [["Ca", "8c", 0.1106, 0.0333, 0], ["Al", "4b", 0.25, 0.5766, 0.0307], ["V", "4a", 0, 0, 0.4872], ["O", "4b", 0.25, 0.6494, 0.3589], ["O", "8c", 0.016, 0.7472, 0.24], ["O", "8c", 0.1468, 0.0732, 0.4629]]}}, "notes_on_the_results": {"notes": ["The crystal's relaxation began in space group Ima2 with 18 atoms in the primitive cell, and didn't keep that symmetry.", "Through its 8 O, each Ca shares faces with 3 Ca and 3 V, edges with 1 Al and 1 V, and corners with 9 Ca and 3 Al. Through its 4 O, each Al shares edges with 2 Ca, and corners with 6 Ca, 2 Al (Al–O–Al 133 to 134°) and 2 V. Through its 6 O, V shares faces with 6 Ca, edges with 2 Ca, and corners with 2 Al and 4 V (V–O–V 167°).", "No other structure of this formula was found to lie lower.", "Occupations of the d shells' natural orbitals, out of 1 for each spin, with U = 1 eV on V: V, majority 0.98, 0.95, 0.28, 0.21 × 2 and minority 0.24, 0.19, 0.13, 0.10, 0.09.", "The electrons with a U may settle in several states, and this is the lowest that a search found in this cell. The orbitals with a U have less symmetry than the starting structure, and the atoms were free to follow."]}, "run_times": {"relaxation_and_ground_state": ["r²SCAN+U single point, 5 runs (18 atoms): from 17 s (120 k-points, light settings) to 34 s (120 k-points, spin-polarised, light settings) on 4 vCPUs (AMD EPYC), summing to 2.2 min.", "r²SCAN+U single point, 14 runs (spin-polarised): from 13 s (18 atoms, 128 k-points, light settings) to 58 s (36 atoms, 64 k-points, light settings) on 16 vCPUs, summing to 6.6 min.", "r²SCAN+U search for the lowest filling of the orbitals, 2 runs (spin-polarised, light settings): 24 s (36 atoms, 6 k-points) and 36 s (18 atoms, 15 k-points) on 4 vCPUs (AMD EPYC).", "r²SCAN+U relaxation, 2 runs (spin-polarised, 6 steps): 24 s (18 atoms, 120 k-points) and 34 s (36 atoms, 3×3×3 k-mesh) on 16 vCPUs (AMD EPYC).", "r²SCAN+U single point with band energies, 2 runs (36 atoms, 128 k-points, spin-polarised): 76 s (bands at 30 k-points) and 94 s (bands at 44 k-points) on 16 vCPUs (AMD EPYC).", "Together these used 3.0 vCPU-hours."]}}